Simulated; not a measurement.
{"formula": "K2TeSe4", "space_group": "C2/m", "property": "orbital make-up of the electronic states", "method": {"name": "r²SCAN+rVV10, with Löwdin's projections of the states", "program": "our DFT code", "known_error": "In our tests on 61 crystals, our DFT code and VASP agreed within 0.05 eV on a centre and 1 point on a share nine times in ten, but another choice of orbitals often changes a share by 10 to 60% of itself, and typically moves a centre by 0.1 eV, or by 0.3 for an early metal's d and 0.7 for a metal's p."}, "notes": ["Our DFT code projects the states on free atoms' orbitals, made orthogonal by Löwdin's method, and our own script averages over energy, so counts and shares are approximate.", "A shell's centre is the mean energy of the middle 80% of its filled states, over all its element's atoms, and its marks are the means around their 10% and 90% points. Its count includes its share of the bonds, so a formally empty shell has one too.", "Energies are from the valence-band top, and states are counted down to −17 eV. A shell may have gaps between its marks, so its centre is a mean and needn't be a level. Weight in a distant band can pull a mark far out, and the centre too.", "The shares of the highest filled and the lowest empty state are means over any states that are degenerate with them. Those within 0.3 eV can differ, since a flatter band nearby can outweigh that state.", "The rest of the states lies in shells that aren't named, such as most elements' outer s, or in no orbital, as between the atoms. Most metals' empty p shells aren't projected on, so their neighbours' counts and shares take in part of that weight.", "These states are calculated without spin–orbit coupling, which would split Se 4p and Te 5p.", "The remaining notes are on the crystal's structure and ground state.", "Without spin–orbit coupling, a narrow gap in r²SCAN+rVV10 of a compound of Sb, Te, Hg or Tl can be too wide as well as too narrow."], "values": {"filled_shells": {"K 3p": {"electrons_per_atom": 6.0, "centre_eV": -13.78, "lower_mark_eV": -14.0, "upper_mark_eV": -13.6}, "Te 5s": {"electrons_per_atom": 1.9, "centre_eV": -10.79, "lower_mark_eV": -13.3, "upper_mark_eV": -4.9}, "Te 5p": {"electrons_per_atom": 3.8, "centre_eV": -2.89, "lower_mark_eV": -6.5, "upper_mark_eV": -1.2}, "Se 4p": {"electrons_per_atom": 4.5, "centre_eV": -2.67, "lower_mark_eV": -5.8, "upper_mark_eV": -0.6}}, "shares_within_0.3_eV_of_the_valence_band_top_percent": {"Se 4p": 90, "Te 5s": 4, "Te 5p": 3, "the rest": 4}, "shares_within_0.3_eV_of_the_conduction_band_bottom_percent": {"Se 4p": 77, "Te 5p": 8, "the rest": 15}, "shares_of_the_highest_filled_state_percent": {"Se 4p": 99, "the rest": 1}, "shares_of_the_lowest_empty_state_percent": {"Se 4p": 75, "Te 5p": 9, "the rest": 15}}, "structure": {"cell": {"a": 10.521, "b": 8.358, "c": 5.242, "beta": 115.99}, "sites": [["K", "4i", 0.3216, 0, 0.6664], ["Te", "2a", 0, 0, 0], ["Se", "8j", 0.0884, 0.2444, 0.74]], "relaxed_in": "r²SCAN+rVV10", "starting_structure": "a calculated one from the Open Quantum Materials Database"}, "ground_state": {"method": "r²SCAN+rVV10", "program": "our DFT code", "energy_above_hull_meV_per_atom": 0, "magnetic_order": "none"}, "notes_on_the_results": {"notes": ["The highest energy at which K 3p holds most of the states is −13.49 eV, and the next band begins 0.55 eV above that."]}, "run_times": {"this_property": ["Our DFT code, r²SCAN+rVV10 single point with density of states (7 atoms, 150 k-points, 972-point k-mesh for the density of states): 22 s on 16 vCPUs (Intel Xeon)."]}}